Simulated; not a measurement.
{"formula": "KPbBiSe3", "space_group": "P2_1/m", "property": "relaxed structure and formation energy", "method": {"name": "r²SCAN+rVV10", "program": "dft"}, "notes": ["A learned potential took the relaxation's first steps, and DFT finished it. No distortion of lower symmetry was looked for, except any that an order of spins or orbitals brings, so the crystal may be unstable against one.", "The values with spin–orbit coupling rest on a further run, with no atom moved. All the others leave it out. In our tests on four compounds of Pb, formation energies lay 0.12 eV per atom below measured enthalpies on average without the coupling, and 0.03 below with it.", "The hull is built from a list of measured and predicted phases of these elements, in the same method. Most of those were relaxed by a learned potential and then loosely by DFT, which in a few left the potential's cell as it was.", "Without spin–orbit coupling, which lowers free atoms of Tl, Pb, Bi and Po, the cohesive energy is too high.", "A label such as Se1 counts that element's sites, in the structure's order.", "The formation energy is relative to bcc K, fcc Pb, rhombohedral Bi and trigonal Se.", "Our list of phases has no other structure of this formula, so none was compared.", "Its two gaps alone don't show whether spin–orbit coupling has inverted the bands.", "Without spin–orbit coupling, the gap in r²SCAN+rVV10 of a compound of Pb, Bi or Po can be far wider than the real one, as it is in PbTe and Bi₂Te₃.", "With spin–orbit coupling a gap in r²SCAN+rVV10 is usually too narrow, unless the bands are inverted, so it needn't be nearer the real one than the gap without."], "structure": {"cell": {"a": 7.968, "b": 4.275, "c": 10.51, "beta": 92.93}, "sites": [["K", "2e", 0.0828, 0.25, 0.1685], ["Pb", "2e", 0.7491, 0.25, 0.4943], ["Bi", "2e", 0.4171, 0.25, 0.8331], ["Se", "2e", 0.113, 0.25, 0.6605], ["Se", "2e", 0.4417, 0.25, 0.326], ["Se", "2e", 0.7193, 0.25, 0.0082]], "relaxed_in": "r²SCAN+rVV10", "before_relaxation": {"source": "a calculated one from the Alexandria database", "space_group": "P2_1/m", "cell": {"a": 8.089, "b": 4.327, "c": 10.689, "beta": 93.02}, "sites": [["K", "2e", 0.0826, 0.25, 0.1687], ["Pb", "2e", 0.7465, 0.25, 0.4909], ["Bi", "2e", 0.4183, 0.25, 0.8336], ["Se", "2e", 0.1153, 0.25, 0.6607], ["Se", "2e", 0.442, 0.25, 0.3244], ["Se", "2e", 0.7165, 0.25, 0.0093]]}}, "values": {"formation_energy_eV_per_atom": -0.834, "energy_above_hull_meV_per_atom": 8, "cohesive_energy_eV_per_atom": 3.28, "band_gap_eV": 1.22, "gap_is_direct": false, "least_direct_gap_eV": 1.47, "density_g_per_cm3": 6.43, "volume_Å3_per_atom": 29.8, "magnetic_order": "none", "formation_energy_with_spin_orbit_eV_per_atom": -0.751, "band_gap_with_spin_orbit_eV": 0.68, "least_direct_gap_with_spin_orbit_eV": 0.91, "dimensions_of_bonding": 3, "is_polar": false, "nearest_neighbours_Å": {"Pb–Se": 2.93, "Bi–Se": 2.95, "K–Se": 3.23}, "neighbours": {"K": "6 Se at 3.23 to 3.29 Å [KSe₆ octahedron, angles 81 to 99°]", "Pb": "6 Se at 2.93 to 3.31 Å", "Bi": "6 Se (3 at 2.95, 1 at 2.96 and 2 at 2.97 Å) [BiSe₆ octahedron]", "Se1": "3 Pb (2 at 2.93 and 1 at 3.31 Å), 1 Bi at 2.95 Å and 2 K at 3.24 Å", "Se2": "3 Pb (1 at 2.95 and 2 at 3.28 Å), 2 Bi at 2.97 Å and 1 K at 3.23 Å", "Se3": "3 Bi (2 at 2.95 and 1 at 2.96 Å) and 3 K (1 at 3.28 and 2 at 3.29 Å)"}, "lowest_mixture_of_other_formulas": [{"formula": "KBiSe2", "space_group": "R-3m", "share_of_atoms": 0.667, "formation_energy_eV_per_atom": -0.928}, {"formula": "PbSe", "space_group": "Fm-3m", "share_of_atoms": 0.333, "formation_energy_eV_per_atom": -0.669, "structure_is_from": "the Materials Project"}], "energy_above_that_mixture_meV_per_atom": 8}, "measured": ["Measured on KPbBiSe3 (cubic, Fm-3m): band gap 0.58 eV."], "notes_on_the_results": {"notes": ["Through its 6 Se, Pb shares edges with 6 Pb and 3 Bi, and corners with 3 Bi. Through its 6 Se, Bi shares edges with 3 Pb and 4 Bi, and corners with 3 Pb. That count leaves out K.", "No moments survive from a start with parallel spins.", "The band gap is indirect, from a point near k = (0.05, 0, 0.12) to the zone-boundary point k = (0, 0, 0.5). At their nearest, the two edges' k-points lie 0.23 Å⁻¹ apart. The least direct gap lies at a point near k = (0.14, 0, 0.31). Here k is in the reciprocal axes of the conventional cell."], "on_the_method": {"known_error": "On compounds with a large volume per atom in our tests, it missed measured formation enthalpies by 0.06 eV per atom and volumes by 1.7% on average. Its competing phases and elements may have used any of our builds. Put on one zero, their energies agreed within 0.13 meV per atom in nine of ten, but about one magnetic run in fifty ended in another state."}}, "run_times": {"relaxation_and_ground_state": ["The learned potential PET-MAD, first guess at the structure, which DFT may not use (12 atoms): 9 s on 4 vCPUs (Intel Xeon).", "r²SCAN+rVV10 single point, 2 runs (12 atoms): 15 s (24 k-points) and 29 s (30 k-points, spin-polarised) on 4 vCPUs (Intel Xeon).", "r²SCAN+rVV10 relaxation, 2 runs (12 atoms): 11 s (30 k-points, 7 steps) and 14 s (120 k-points, 2 steps) on 16 vCPUs (Intel Xeon).", "r²SCAN+rVV10 single point with band energies, 3 runs (12 atoms, 30 k-points): from 5 s (bands at 45 k-points) to 20 s (bands at 39 k-points) on 16 vCPUs, summing to 43 s.", "r²SCAN+rVV10+SOC single point with band energies, 2 runs (12 atoms, 24 k-points): 9 s (with a search for the band edges over many further k-points) and 10 s (bands at 14 k-points) on 16 vCPUs (AMD EPYC).", "Together these used 27 vCPU-minutes."]}}